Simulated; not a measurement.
{"formula": "RhPd2Al3", "space_group": "P-3m1", "property": "relaxed structure and formation energy", "method": {"name": "r²SCAN", "program": "dft", "known_error": "On alloys and other crystals with few anions or none in our tests, it missed measured formation enthalpies by 0.05 eV per atom and volumes by 1.5% on average. Its competing phases and elements may have used any of our builds. Put on one zero, their energies agreed within 0.13 meV per atom in nine of ten, but about one magnetic run in fifty ended in another state."}, "notes": ["A learned potential took the relaxation's first steps, and DFT finished it. No distortion of lower symmetry was looked for, except any that an order of spins or orbitals brings, so the crystal may be unstable against one.", "The hull is built from a list of measured and predicted phases of these elements, in the same method. Most of those were relaxed by a learned potential and then loosely by DFT, which in a few left the potential's cell as it was.", "In our tests the cohesive energies of 22 transition metals missed by 0.4 eV per atom on average, and a compound carries its elements' errors in proportion.", "The states at the Fermi level are averaged over about 0.1 eV.", "A label such as Al1 counts that element's sites, in the structure's order.", "The formation energy is relative to fcc Rh, fcc Pd (ferromagnetic in r²SCAN, unlike the real metal; the moments lower that metal by about 10 meV per Pd atom) and fcc Al.", "Our list of phases has no other structure of this formula, so none was compared."], "values": {"formation_energy_eV_per_atom": -0.942, "energy_above_hull_meV_per_atom": 64, "cohesive_energy_eV_per_atom": 5.01, "band_gap_eV": 0.0, "states_at_fermi_level_per_eV_per_atom": 0.42, "unenhanced_sommerfeld_coefficient_mJ_per_K2_per_mol_of_atoms": 0.99, "density_g_per_cm3": 7.9, "volume_Å3_per_atom": 13.89, "magnetic_order": "none", "dimensions_of_bonding": 3, "is_polar": false, "nearest_neighbours_Å": {"Pd–Al": 2.59, "Rh–Al": 2.61}, "neighbours": {"Rh": "8 Al (6 at 2.61 and 2 at 2.62 Å) and 6 Pd at 3.02 Å", "Pd": "8 Al (1 at 2.59, 6 at 2.63 and 1 at 2.66 Å), 3 Rh at 3.02 Å and 3 Pd at 3.04 Å", "Al1": "2 Rh at 2.62 Å, 6 Pd at 2.63 Å and 6 Al at 3.04 Å", "Al2": "5 Pd (1 at 2.59, 3 at 2.63 and 1 at 2.66 Å), 3 Rh at 2.61 Å and 6 Al (3 at 3.00 and 3 at 3.04 Å)"}, "lowest_mixture_of_other_formulas": [{"formula": "PdAl", "space_group": "P2_13", "share_of_atoms": 0.667, "formation_energy_eV_per_atom": -0.926, "structure_is_from": "the Materials Project"}, {"formula": "RhAl", "space_group": "Pm-3m", "share_of_atoms": 0.333, "formation_energy_eV_per_atom": -1.167, "structure_is_from": "the Materials Project"}], "energy_above_that_mixture_meV_per_atom": 64}, "structure": {"cell": {"a": 4.282, "c": 5.248}, "sites": [["Rh", "1a", 0, 0, 0], ["Pd", "2d", "1/3", "2/3", 0.3313], ["Al", "1b", 0, 0, 0.5], ["Al", "2d", "1/3", "2/3", 0.8386]], "relaxed_in": "r²SCAN", "before_relaxation": {"source": "a calculated one from the Alexandria database", "space_group": "P-3m1", "cell": {"a": 4.323, "c": 5.277}, "sites": [["Rh", "1a", 0, 0, 0], ["Pd", "2d", "1/3", "2/3", 0.3327], ["Al", "1b", 0, 0, 0.5], ["Al", "2d", "1/3", "2/3", 0.8396]]}}, "notes_on_the_results": {"notes": ["No lower state came from starting with parallel or opposed spins."]}, "run_times": {"relaxation_and_ground_state": ["The learned potential PET-MAD, first guess at the structure, which DFT may not use (6 atoms): 12 s on 4 vCPUs (AMD EPYC).", "r²SCAN single point, 9 runs: from 10 s (6 atoms, 8×8×8 k-mesh, light settings) to 25 s (12 atoms, 243 k-points, spin-polarised, light settings) on 4 vCPUs (Intel Xeon), summing to 2.2 min.", "r²SCAN single point, 2 runs (12 atoms, spin-polarised, light settings): 6 s (224 k-points) and 8 s (256 k-points) on 16 vCPUs (AMD EPYC).", "r²SCAN relaxation (6 atoms, 525 k-points, 4 steps): 18 s on 4 vCPUs (Intel Xeon).", "r²SCAN single point with band energies (6 atoms, 486 k-points, bands at 250 k-points): 14 s on 4 vCPUs (Intel Xeon).", "Together these used 15 vCPU-minutes."]}}